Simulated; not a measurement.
{"formula": "LiH", "space_group": "Fm-3m", "property": "the elastic constants, and the bulk, shear and Young's moduli", "method": {"name": "small strains, starting from the crystal as relaxed in rVV10", "program": "VASP 6.6.1", "run_in": "rVV10", "as_run": ["VASP strained the relaxed crystal, in rVV10."], "in_general": "The cell is strained slightly along each independent direction, its atoms are relaxed, and the elastic constants are read from the stresses, in the ground state's own method and magnetic order. The moduli are Hill's means for a dense polycrystal at 0 K. They say how a perfect crystal gives at first, and nothing of when it yields or breaks. Our DFT code, VASP or ABINIT gives the forces and stresses, and our own scripts fit the constants to them. Outside our DFT code they also relax the atoms, and they correct VASP's stress for its cutoff."}, "notes": ["VASP strained the relaxed crystal, in rVV10."], "structure": {"cell": {"a": 4}, "sites": [["Li", "4a", 0, 0, 0], ["H", "4b", 0.5, 0.5, 0.5]], "relaxed_in": "rVV10", "starting_structure": "a measured one, of the deuterated compound, from the Crystallography Open Database"}, "values": {"bulk_modulus_in_GPa": 37, "shear_modulus_in_GPa": 42, "Young's_modulus_in_GPa": 92}, "notes_on_the_results": {"notes": ["Elastic constants in GPa (atoms relaxed under strains of about 1%): C₁₁ = 79.5, C₁₂ = 15.0, C₄₄ = 50.7.", "A polycrystal, by Hill's mean: bulk modulus 36.5 GPa, shear modulus 42.3 GPa, Young's modulus 91.6 GPa, Poisson's ratio 0.08."]}, "run_times": {"this_calculation": ["The learned potential PET-OMat, finite-difference Hessian to precondition DFT's relaxation, 2 runs (2 atoms): 1 s each on 4 vCPUs (AMD EPYC).", "VASP, rVV10 relaxation in a fixed cell for the elastic constants, 2 runs (2 atoms, 10×10×10 k-mesh, 1 step): 8 to 10 s each on 16 vCPUs (AMD EPYC).", "Together these used 4.9 vCPU-minutes."]}}